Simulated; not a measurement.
{"formula": "ScTaRu", "space_group": "Cmcm", "property": "electric field gradients and quadrupole couplings", "method": {"name": "r²SCAN", "program": "dft", "known_error": "In our tests on 74 crystals, 83 quadrupole couplings of various elements lay typically 10% from the measured ones, and within 25% four times in five, though small ones can be far off."}, "notes": ["The gradients are for atoms at rest. Vzz is the tensor's principal value of largest size. A coupling is the size of eQVzz/h, for the isotope's tabulated quadrupole moment Q (Stone, IAEA, INDC(NDS)-0833, 2021).", "Spin–orbit coupling is left out, which can move the gradients at and beside Ta. In our tests it moved some heavy elements' by next to nothing, and Bi's in Bi₂Se₃ by over half."], "caution": "Some of these results are doubtful; see the notes after them.", "structure": {"cell": {"a": 3.228, "b": 14.034, "c": 4.581}, "sites": [["Sc", "4c", 0, 0.0774, 0.25], ["Ta", "4c", 0, 0.7649, 0.25], ["Ru", "4c", 0, 0.4116, 0.25]], "relaxed_in": "r²SCAN", "starting_structure": "a calculated one from the Alexandria database"}, "values": {"sites": {"Sc": {"Vzz_1e21_V_per_m2": -1.49, "asymmetry": 0.6, "Vzz_axis": "along c", "isotope": "45Sc", "quadrupole_coupling_size_MHz": 7.94, "highest_NQR_line_MHz": 1.64}, "Ta": {"Vzz_1e21_V_per_m2": -12.9, "asymmetry": 0.16, "isotope": "181Ta", "quadrupole_coupling_size_MHz": 987, "highest_NQR_line_MHz": 211}, "Ru": {"Vzz_1e21_V_per_m2": 0.95, "asymmetry": 0.95, "isotope": "101Ru", "quadrupole_coupling_size_MHz": 10.5, "highest_NQR_line_MHz": 2.81}}}, "ground_state": {"method": "r²SCAN", "program": "dft", "energy_above_hull_meV_per_atom": 50, "magnetic_order": "none"}, "notes_on_the_results": {"notes": ["At Ta and Ru, a coarser mesh of k-points may change the gradient by up to a quarter, or by 0.04 × 10²¹ V/m² where it is small.", "Where the asymmetry is near 1, Vzz's sign and axis say little."]}, "run_times": {"this_property": ["r²SCAN single point with electric field gradients (6 atoms, 4,200 k-points): 13 s on 16 vCPUs (AMD EPYC).", "r²SCAN single point with electric field gradients (6 atoms, 1,800 k-points): 29 s on 4 vCPUs (AMD EPYC).", "Together these used 5.4 vCPU-minutes."]}}